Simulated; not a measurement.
{"formula": "Mn5O8", "space_group": "C2/m", "property": "refractive index and optical absorption", "method": {"name": "r²SCAN+U by independent particles, moved to HSE06's gap, without excitons, local fields, phonons or spin–orbit coupling", "program": "dft", "known_error": "We have no test on magnets, and in our tests on 54 other crystals with direct gaps over 1.2 eV, it missed the refractive index measured below the gap by 3% on average."}, "notes": ["In a magnet one shift for all transitions is crude, and those within an ion's own shell, which colour many such crystals, are missing.", "The onsets share the error of HSE06's gap. In our tests on 44 magnetic insulators of 3d metals, HSE06 missed the measured gap, mostly an edge of absorption, by 0.7 eV on average, and was usually too wide.", "The remaining notes are on the crystal's structure and ground state.", "In our tests on oxides, the gap in r²SCAN with a U missed measured ones by 0.5 eV on average, and was about as often too wide as too narrow.", "r²SCAN+U can choose the wrong magnetic order, or give one to a crystal that really has none."], "values": {"refractive_index_at_long_wavelengths": 2.47, "electronic_permittivity": 6.08, "refractive_index_at_589_nm": 2.69, "refractive_index_at_589_nm_by_polarisation": {"at 15° from a": 2.57, "along b": 2.61, "at 34° from c": 2.87}, "birefringence_at_long_wavelengths": 0.173, "birefringence_at_589_nm": 0.298, "abbe_number": null, "onset_of_direct_absorption_at_1_per_μm_eV": 2.48, "onset_above_band_gap_eV": 0.03, "onset_of_direct_absorption_at_10_per_μm_eV": 2.92, "direct_absorption_at_589_nm_per_μm": 0, "efficiency_of_an_ideal_solar_cell_0.5_μm_thick_by_direct_absorption_percent": 12.4}, "structure": {"cell": {"a": 10.357, "b": 5.731, "c": 4.876, "beta": 109.27}, "sites": [["Mn", "2a", 0, 0, 0], ["Mn", "4h", 0, 0.2595, 0.5], ["Mn", "4i", 0.2809, 0, 0.8439], ["O", "4i", 0.1026, 0, 0.4072], ["O", "4i", 0.3944, 0, 0.5644], ["O", "8j", 0.1097, 0.2252, 0.8941]], "relaxed_in": "r²SCAN+U (U = 1.7 eV on Mn)", "starting_structure": "a measured one from the Crystallography Open Database"}, "ground_state": {"method": "r²SCAN+U", "program": "dft", "energy_above_hull_meV_per_atom": 0, "magnetic_order": "antiferromagnetic", "kind_of_order_is_decided_in_this_method": false}, "notes_on_the_results": {"notes": ["Every transition is moved up by 0.92 eV, which makes the least direct gap 2.45 eV, as in HSE06. That is also its band gap.", "The transition across r²SCAN+U's least direct gap is weak: its Kane energy 2|p|²/m is 0.22 eV, as a mean over polarisations. The first transition at that point whose mean Kane energy is 1 eV or more lies 2.54 eV higher.", "Some polarisation reaches 1 per μm at 2.45 eV, and at 2.77 eV all of them do, a spread of 0.32 eV.", "Up to 9 eV, the mean ε₂, smoothed, has peaks of 4.0 at 3.2 eV, 8.9 at 5.2 eV and 4.5 at 7.9 eV.", "The mean index rises by 0.2794 from 656 to 486 nm, for an Abbe number of 6.0, which doesn't count, since the crystal absorbs at or near those wavelengths.", "Sunlight (AM1.5G) offers 6.8 mA/cm² above the band gap of 2.45 eV, of which a film 500 nm thick on a mirror, with no reflection at its front, absorbs 6.3. With only the radiative loss of a perfect absorber with that gap, a film's efficiency would be 12.4%."]}, "run_times": {"this_property": ["HSE06 single point with band energies (26 atoms, 30 k-points, bands at 8 k-points, spin-polarised): 4.5 min on 16 vCPUs (AMD EPYC).", "r²SCAN+U single point with independent-particle optics, 2 runs (26 atoms, 160 k-points, spin-polarised): 74 s (1 k-point for the optics, 85 empty bands) and 18 min (116 empty bands) on 16 vCPUs.", "Together these used 6.3 vCPU-hours."]}}